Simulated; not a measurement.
{"reaction": "TaCl4(iPr-amd) → TaCl4 + iPr-amd", "what": "Loss of iPr-amd from tetrachloro(N,N'-diisopropylacetamidinato)tantalum as a radical, in the gas", "ligands": {"iPr-amd": "N,N'-diisopropylacetamidinato"}, "about": "Each species is calculated as one uncharged molecule in vacuum, in its lowest form found, whatever its form in a real solid, liquid or vapour. Molecules are chosen to fill series, and some have never been made.", "series": ["Loss of X from TaCl4X as a radical, in the gas"], "method": {"program": "The DFT code, in Gaussian basis sets, with all electrons and scalar relativity (X2C).", "structures": "Shapes, conformers and spins were searched with the learned potential OrbMol-v2. The lowest few of each spin were then relaxed in PBE0-D3(BJ), which also gave the harmonic vibrations. That used x2c-TZVPPall on C and H, and the energies' basis on other atoms.", "energies": "Single points on those structures, each with a search for lower electronic states, in x2c-TZVPPall (quadruple zeta from K on) with added diffuse functions, and with no counterpoise correction. Open shells are unrestricted, and so is a singlet where that lowers it. Each species has the spin that is lowest in ωB97M-V, which is the main method. ωB97M(2) is a double hybrid. Its second-order term can fail badly for a partly filled d shell, above all in the first row.", "CCSD(T)": "On restricted Hartree–Fock orbitals, in x2c-TZVPPall, plus MP2's change on going to x2c-QZVPPall with added diffuse functions. Hf to Hg instead have cc-pwCVTZ-PP and cc-pwCVQZ-PP, with core potentials. The valence is correlated, with any shells just under it, and the rest is frozen. It isn't extrapolated to a complete basis.", "thermal_terms": "An ideal gas at 1 bar, of rigid rotors with PBE0-D3(BJ)'s unscaled harmonic vibrations. The entropy of modes under about 100 cm⁻¹ is damped by Grimme's formula. Only one conformer counts, so entropies and free energies of floppy molecules are rough. All the methods share these terms, and the spin–orbit shift.", "charges_and_bond_orders": "Intrinsic charges and spin populations come from the DFT code's own form of intrinsic atomic orbitals, and bond orders are Wiberg–Mayer indices in similar orbitals.", "spin_orbit_coupling": "Its shift is that of self-consistent two-component PBE0, in a triple-zeta basis with spin–orbit core potentials on heavy atoms. A light degenerate radical has its first-order lowering instead, and a free F, Cl or Br atom has its hydride's shift plus that lowering (an atom's from the DFT code's built-in PBE atom)."}, "check_against_measurements": "This reaction counts as unchecked, as the check had too few cases like it. On 30 measured transition metals' bond enthalpies (nearly all to F, Cl or methyl, and none of them to Zr or Hf), ωB97M-V is off by a mean of 18 kJ/mol (4.8%), and passes the marks that were set beforehand.", "check_of_the_search": "Of 139 random reactions that were searched again, with 2.5 times the effort and other random starts, 0 of 263 species and 2 of 32 saddles came out over 4 kJ/mol lower. The largest fall in a barrier was 41 kJ/mol (13%). The reaction enthalpies moved by a mean of 0.1 kJ/mol (0.04%). That leaves out 1 whose repeat hadn't ended.", "products_less_reactants": {"enthalpy_at_298_K_kJ_per_mol": {"ωB97M-V": 384.2, "PBE0-D3(BJ)": 381.9, "r²SCAN-D4": 370.9, "ωB97M(2)": 408.6, "CCSD(T)": 402.7}, "agreement": "The 5 values agree on its sign. They span 38 kJ/mol, or 10% of ωB97M-V's.", "its_parts_kJ_per_mol": {"ωB97M-V electronic energy": 399.5, "spin–orbit shift": -3.3, "PBE0-D3(BJ) zero-point energy": -12.4, "heating to 298 K": 0.4}, "PBE0-D3(BJ)_entropy_at_298_K_J_per_mol_K": 229, "ωB97M-V_Gibbs_energy_at_1_bar_kJ_per_mol": {"298 K": 316, "500 K": 268, "700 K": 222}, "D3(BJ)_dispersion's_part_of_PBE0's_value_kJ_per_mol": 43.9}, "the_broken_bond_in_PBE0-D3(BJ)": {"ligand": "iPr-amd", "binds": "by 2 of its 2 possible donor atoms", "distances_Å": {"Ta–N": [2.115, 2.136]}, "sum_of_those_bonds'_orders": 1.24, "ligand's_intrinsic_charge_e": -0.07, "ligand's_Bader_charge_e": -0.39, "electronic_energy_to_part_the_unrelaxed_fragments_kJ_per_mol": 541, "their_relaxation_afterwards_kJ_per_mol": {"the rest": -101, "the ligand": -43}}, "ceilings_on_the_rate": {"method": "A rough ceiling, as no path was searched: the equilibrium constant, times the rate at which the two products would rejoin if every collision of hard spheres 5 Å across did so, and at most kT/h. A barrier to rejoining, a change of spin or the need to line up makes the real rate lower, perhaps by powers of ten. It's the forward rate alone, in the high-pressure limit, so a small molecule at a reactor's pressure can be far slower, and a surface far faster. The rates aren't checked against measurements, and an error of 10 kJ/mol changes one 8-fold at 300 °C. The methods share their entropies, whose error can be tenfold too, and isn't in the spread.", "200 °C": {"log10_of_the_rate_per_s": {"ωB97M-V": -20.7, "PBE0-D3(BJ)": -20.5, "r²SCAN-D4": -19.3, "ωB97M(2)": -23.4, "CCSD(T)": -22.8}, "spread_across_methods_in_powers_of_ten": 4.2, "in_ωB97M-V": {"set_by": "the products' parting", "ΔH_kJ_per_mol": 382, "log10_of_the_prefactor_of_exp(−ΔH/RT)_per_s": 21.4}}, "300 °C": {"log10_of_the_rate_per_s": {"ωB97M-V": -13.4, "PBE0-D3(BJ)": -13.2, "r²SCAN-D4": -12.2, "ωB97M(2)": -15.6, "CCSD(T)": -15.1}, "spread_across_methods_in_powers_of_ten": 3.4, "in_ωB97M-V": {"set_by": "the products' parting", "ΔH_kJ_per_mol": 381, "log10_of_the_prefactor_of_exp(−ΔH/RT)_per_s": 21.3}}, "400 °C": {"log10_of_the_rate_per_s": {"ωB97M-V": -8.2, "PBE0-D3(BJ)": -8.0, "r²SCAN-D4": -7.2, "ωB97M(2)": -10.1, "CCSD(T)": -9.6}, "spread_across_methods_in_powers_of_ten": 2.9, "in_ωB97M-V": {"set_by": "the products' parting", "ΔH_kJ_per_mol": 380, "log10_of_the_prefactor_of_exp(−ΔH/RT)_per_s": 21.3}}}, "species": [{"species": "TaCl4(iPr-amd)", "name": "tetrachloro(N,N'-diisopropylacetamidinato)tantalum", "formula": "C8H17Cl4N2Ta", "spin": "singlet", "starts_relaxed": {"by the learned potential": 32, "by DFT, until clearly higher": 1}, "in_PBE0-D3(BJ)": {"bonds_to_the_centre": [{"ligand": "Cl", "count": 2, "distances_Å": {"Ta–Cl": 2.342}, "bond_order": 0.87, "relaxed_force_constant_N_per_m": 189, "ligand's_intrinsic_charge_e": -0.36}, {"ligand": "Cl", "count": 2, "distances_Å": {"Ta–Cl": 2.309}, "bond_order": 0.96, "relaxed_force_constant_N_per_m": 221, "ligand's_intrinsic_charge_e": -0.31}, {"ligand": "iPr-amd", "count": 1, "binds": "by 2 of its 2 possible donor atoms", "distances_Å": {"Ta–N": [2.115, 2.136]}, "sum_of_those_bonds'_orders": 1.24, "ligand's_intrinsic_charge_e": -0.07}], "angles_degrees": {"Cl–Ta–Cl": [90, 91, 110, 178], "Cl–Ta–N": [89, 94, 95, 156], "N–Ta–N": [61]}, "centre's_charge_e": {"intrinsic": 1.41, "Bader": 2.72}, "dipole_moment_D": 6.63, "highest_filled_level_eV": -7.04, "orbital_gap_eV": 4.19, "zero_point_energy_kJ_per_mol": 657.8, "entropy_at_298_K_J_per_mol_K": 620, "strongest_harmonic_infrared_bands_[cm⁻¹,km/mol]": [[345, 229], [1274, 139], [1541, 260], [1578, 163], [3058, 109]], "atoms_Å": "Ta 0.000 0.000 0.000; Cl 1.749 1.263 0.911; Cl -1.746 -1.223 -0.974; Cl -0.928 -0.286 2.095; Cl 1.470 -1.729 -0.449; C 0.684 -0.479 -3.799; C 1.092 0.800 -3.087; C 2.580 0.842 -2.781; N 0.315 0.979 -1.873; C -0.531 1.961 -1.616; C -0.874 3.098 -2.513; N -1.053 1.788 -0.408; C -2.029 2.672 0.209; C -1.470 3.282 1.483; C -3.340 1.939 0.447; H 1.240 -0.578 -4.733; H -0.383 -0.477 -4.026; H 0.895 -1.351 -3.180; H 0.867 1.638 -3.753; H 3.152 0.758 -3.707; H 2.852 1.775 -2.287; H 2.865 0.018 -2.127; H -1.948 3.106 -2.706; H -0.617 4.041 -2.028; H -0.351 3.042 -3.462; H -2.222 3.486 -0.496; H -2.190 3.983 1.908; H -1.266 2.509 2.225; H -0.538 3.814 1.287; H -3.201 1.119 1.152; H -4.081 2.625 0.861; H -3.730 1.522 -0.482"}}, {"species": "TaCl4", "name": "tantalum tetrachloride", "formula": "Cl4Ta", "spin": "doublet", "⟨S²⟩_in_ωB97M-V": 0.752, "starts_relaxed": {"by the learned potential": 16, "by DFT, until clearly higher": 5}, "in_PBE0-D3(BJ)": {"bonds_to_the_centre": [{"ligand": "Cl", "count": 4, "distances_Å": {"Ta–Cl": 2.266}, "bond_order": 1.06, "relaxed_force_constant_N_per_m": 278, "ligand's_intrinsic_charge_e": -0.29}], "angles_degrees": {"Cl–Ta–Cl": [103, 124]}, "centre's_charge_e": {"intrinsic": 1.15, "Bader": 2.23}, "centre's_intrinsic_spin_population": 0.91, "dipole_moment_D": 0.0, "highest_filled_level_eV": -5.84, "orbital_gap_eV": 2.72, "zero_point_energy_kJ_per_mol": 12.6, "entropy_at_298_K_J_per_mol_K": 382, "strongest_harmonic_infrared_bands_[cm⁻¹,km/mol]": [[107, 7], [392, 58], [406, 204]], "atoms_Å": "Ta 0.000 0.000 0.000; Cl 0.661 -1.938 -0.971; Cl 1.082 1.975 -0.246; Cl 0.254 -0.437 2.209; Cl -1.998 0.399 -0.992"}}, {"species": "iPr-amd", "name": "the neutral radical of the N,N'-diisopropylacetamidinato ligand", "formula": "C8H17N2", "smiles": "CC([N]C(C)C)=NC(C)C", "spin": "doublet", "⟨S²⟩_in_ωB97M-V": 0.785}], "run_times": ["search over shapes, conformers and spins, with the learned potential OrbMol-v2, 3 runs (5 to 32 atoms): 55 to 470 s each on 4 vCPUs (AMD EPYC).", "PBE0-D3(BJ) relaxations and vibrations, in the DFT code (32 atoms): 789 s on 16 vCPUs (AMD EPYC).", "single points in four functionals, with PBE0's charges and bond orders, in the DFT code (32 atoms): 300 s on 16 vCPUs (AMD EPYC).", "PBE0-D3(BJ) relaxations and vibrations, in the DFT code (5 atoms): 1,761 s on 4 vCPUs (AMD EPYC).", "single points in four functionals, with PBE0's charges and bond orders, in the DFT code (5 atoms): 140 s on 4 vCPUs (AMD EPYC).", "PBE0-D3(BJ) relaxations and vibrations, in the DFT code (27 atoms): 157 s on 8 vCPUs (AMD EPYC).", "single points in four functionals, with PBE0's charges and bond orders, in the DFT code (27 atoms): 99 s on 8 vCPUs (AMD EPYC).", "PBE0 single points without and with spin–orbit coupling, in the DFT code (32 atoms): 49 s on 16 vCPUs (AMD EPYC).", "CCSD(T) in a triple-zeta basis, and MP2 in a quadruple-zeta one, in the DFT code, 2 runs (27 to 32 atoms): 72 to 102 s each on one H200.", "PBE0 single points without and with spin–orbit coupling, in the DFT code (5 atoms): 47 s on 4 vCPUs (AMD EPYC).", "CCSD(T) in a triple-zeta basis, and MP2 in a quadruple-zeta one, in the DFT code (5 atoms): 214 s on 16 vCPUs (AMD EPYC).", "PBE0 single points without and with spin–orbit coupling, in the DFT code (27 atoms): 185 s on 8 vCPUs (AMD EPYC).", "PBE0-D3(BJ) single points of the two unrelaxed fragments, in the DFT code (5 atoms): 17 s on 16 vCPUs (AMD EPYC)."]}